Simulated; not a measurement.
{"film": "amorphous InGaZnO₄ of low density (5.24 g/cm³)", "defect": "one added H", "method": "Plane-wave PAW DFT in VASP 6.6.1, with the potentials In_d, Ga_d_GW, Zn, O and H, at 450 eV, in a periodic amorphous cell of about 72 metal atoms, made self-consistent at the one k-point (¼, ¼, ¼). Each run begins with a rough one in PBEsol, which in a charged cell gives a BRMIX warning, as it starts from neutral atoms. Every run is a single point at a structure that r²SCAN relaxed in our DFT code, in a cell that a learned potential had quenched. A defect's structure is a minimum from a search about one site. It needn't be the lowest there, nor its charge the stable one. The cell has one defect for about 100 O, and a uniform background cancels any charge. Its O are matched to the perfect film's by the least movement, which also names any vacant site, and a distance from the defect is from the nearest of that site and its H. r²SCAN and LAK are meta-GGAs, and HSE06 is a screened hybrid. A shift is a core electron's binding energy, as XPS sees it, less its element's mean in the perfect cell. An initial-state shift has no hole, and is that of the depth of r²SCAN's 1s level, for the metals too. A shift with the hole comes from the cost in total energy of taking an electron from one atom's O 1s, In 3d, Ga 2p or Zn 2p shell and out of the cell, while the valence electrons relax, without spin, and the atoms and the other core electrons are held. That cost less the 1s level's depth is set against its mean over eight O, or two atoms of that metal, drawn at random from the perfect cell, and the difference is added to the initial-state shift. A defect's cell is aligned with the perfect one on the levels of the half of the atoms that lie furthest from the defect. The atoms described are any hydroxyl's O, the nearest metal to any H on metal and, where electrons are trapped, the nearby metal or pair of metals whose spheres gain most s electrons in r²SCAN. Beside an H, those must also match the metals that hold the electrons in our DFT code. If that leaves no O or no metal, the most changed one is added, which is that within 4 Å whose 1s level the defect moves most, up or down. In, Ga and Zn count as bonded to O within 2.65, 2.35 and 2.5 Å, and to H within 2.45, 2.2 and 2.25, and H to O within 1.3.", "film's_making": "The film is modelled by 8 cubic, periodic and stoichiometric cells of 168 atoms, with no surface and no hydrogen of their own. A learned potential cooled each from a melt, at 10 K/ps from 1,900 to 700 K, in a swollen box that it then released, which left it less dense, with wider voids. r²SCAN relaxed the cells to zero pressure, though a cube keeps a shear stress of about 1 GPa, and aged them: it put a vacancy (neutral, and +2) or a proton at each O, or a hydride beside each metal atom, relaxed, undid that and relaxed again, and kept any form that was over 0.04 eV lower with no O–O or metal–metal bond. A wider search can still find lower ones. A sputtered or ALD film isn't made so, and its structure may differ.", "known_errors": "An initial-state shift can have the wrong sign beside a defect: in our first 450 or so defects, r²SCAN's hole added 0.4 to 1.0 eV at a hydroxyl, and took 0.3 to 1.0 eV from a metal with trapped electrons, 0.2 ± 0.1 from a hydride's metal and 0.1 ± 0.2 from an O beside a vacancy. Beside a charged defect that was alone, with no free carriers, the shifts would be roughly 0.2 eV higher for each positive charge and lower for each negative one, which can be 100% of them, and that isn't added. The few drawn atoms leave the zero of the shifts with a hole unsure by about 0.04 eV, or 8% of a shift of 0.5 eV. In five defects' cells, a cutoff of 600 eV or four k-points moved r²SCAN's shifts by at most 0.01 eV, or 2% of their mean size. Between gases, such shifts were within about 5% of those of PySCF with all electrons, though each metal had only two or three gases. No larger cell was tried, and no second code has repeated a film.", "lab_check": "Against hydroxyls' measured O 1s shifts in eight crystalline hydroxides and oxyhydroxides, r²SCAN's were 14% (0.16 eV) off on average, mostly too small, which passes our bar of 25%. LAK's and HSE06's were 12% off. In amorphous InGaZnO₄, ZnGa₂O₄ and ZnAl₂O₄, seven separations of O 1s from a metal's line, less the same in that metal's own oxide, were 92% (0.23 eV) off in r²SCAN, which misses that bar, though the sources themselves scatter by 0.1 to 0.3 eV. The shifts of metal–metal bonds in GaSe and InSe had the right sign and were 33% too small, but are too few for a test. No shift at a vacancy or a hydride was checked.", "series": "XPS shifts: added H atoms in amorphous InGaZnO₄ of low density (5.24 g/cm³)", "cell": {"name": "cell 5, site 92", "atoms_with_no_defect": "In24 Ga24 Zn24 O96", "side_Å": 13.19, "film's_density_g/cm³": 5.24}, "charge": "−1", "hydrogen_is": "H on metal", "atoms_within_4_Å_of_the_defect_or_described_below,_by_their_numbers_in_this_cell,_xyz_in_Å": "H 168: 0.00 0.00 0.00; In 14: 0.34 -1.44 -1.03; O 162: -1.59 1.20 1.68; Zn 69: -1.11 1.39 -1.97; O 124: -0.23 -0.17 -2.65; Zn 64: -2.58 -0.33 0.60; O 113: 0.70 -2.53 0.99; O 156: -1.94 -2.08 -0.31; Ga 44: -0.69 2.70 0.96; O 116: 1.22 -0.05 2.74; O 78: -0.51 2.87 -0.83; O 110: -2.84 0.84 -1.08; Ga 34: -1.06 -2.84 1.23; O 89: 2.31 -1.76 -1.52; In 3: -0.80 -0.24 3.22; O 92: -2.01 -1.62 2.28; O 100: 0.84 3.05 1.89; In 2: 2.27 -1.86 2.25; Ga 37: 3.72 -0.80 -0.89; O 126: -0.48 -3.08 -2.38; O 104: 3.70 -0.92 1.00; O 145: 3.63 0.97 -1.34", "about_this_form": ["This form came from a search for H on metal, which usually isn't the lowest at this charge: in r²SCAN a hydroxyl beside a metal–metal bond is often lower."], "atoms": [{"line": "O 1s of atom 124", "is": "the most changed O within 4 Å", "neighbours_(and_how_many_O_each_metal_has)": "Ga at 1.81 Å (4 O), Zn at 1.91 Å (4 O), In at 2.13 Å (5 O)", "from_the_defect_Å": 2.66, "in_the_perfect_film": "Ga at 1.86 Å (4 O), Zn at 1.94 Å (4 O), In at 2.09 Å (5 O)", "moved_from_there_Å": 0.25, "initial-state_shift_in_r²SCAN_eV": -0.52, "of_which_the_change_from_the_perfect_film_eV": -0.7, "shift_with_the_hole_eV": {"r²SCAN": -0.38, "LAK": -0.36, "HSE06": -0.39}}, {"line": "In 3d of atom 14", "is": "the nearest metal to an H on metal", "neighbours": "O at 2.06, 2.13, 2.28, 2.32 and 2.48 Å; H at 1.80 Å; nearest metal Ga at 3.01 Å", "from_the_defect_Å": 1.8, "in_the_perfect_film": "O at 2.02, 2.09, 2.11, 2.15 and 2.35 Å; nearest metal Ga at 2.99 Å", "moved_from_there_Å": 0.41, "initial-state_shift_in_r²SCAN_eV": -0.32, "of_which_the_change_from_the_perfect_film_eV": -0.62, "shift_with_the_hole_eV": {"r²SCAN": -0.42, "LAK": -0.45, "HSE06": -0.46}}], "other_atoms_within_4_Å": {"columns": "the atom (and its neighbours), its distance from the defect in Å, its initial-state shift in r²SCAN, and the change in that from the perfect film, in eV", "rows": ["O 162 (In2GaZn) 2.61 0.54 -0.08", "Zn 69 (4 O) 2.65 -0.42 -0.20", "Zn 64 (5 O) 2.67 0.23 -0.15", "O 113 (In2Ga) 2.81 -0.07 -0.60", "O 156 (InGa2Zn) 2.86 0.56 -0.45", "Ga 44 (4 O) 2.94 0.26 0.00", "O 116 (In3) 3.00 0.13 -0.10", "O 78 (InGaZn) 3.03 -0.06 -0.07", "O 110 (Zn4) 3.15 0.18 -0.12", "Ga 34 (4 O) 3.28 0.15 -0.27", "O 89 (InGaZn) 3.28 -0.33 -0.21", "In 3 (5 O) 3.32 0.20 -0.10", "O 92 (InGaZn2) 3.44 0.23 -0.14", "O 100 (InGaZn) 3.68 0.26 0.00", "In 2 (5 O) 3.70 0.23 -0.15", "Ga 37 (4 O) 3.91 -0.53 -0.06", "O 126 (In2Ga) 3.92 -0.25 -0.35", "O 104 (InGa2) 3.95 0.34 -0.04", "O 145 (In2Ga) 3.99 -0.36 0.01"]}, "initial-state_shifts_in_r²SCAN_of_the_cell's_96_O": {"mean_change_from_the_perfect_film_of_the_13_within_4_Å_eV": -0.22, "greatest_eV": {"here": 0.66, "at_the_same_sites_in_the_perfect_film": 1.01}, "number_over_+0.8_eV": {"here": 0, "at_the_same_sites_in_the_perfect_film": 1}}, "rough_addition_to_the_shifts_beside_the_defect_if_it_were_alone,_with_no_background_or_free_carriers,_as_a_point_charge_in_the_film's_calculated_static_permittivity_eV": -0.25, "mean_seconds_for_one_hole_on_16_vCPUs,_with_the_last_two_starting_from_r²SCAN's_orbitals": {"the start in PBEsol": 270, "r²SCAN": 424, "LAK": 527, "HSE06": 2808}, "run_times": ["r²SCAN ground state, with core levels and field gradients, in VASP, 2 runs (168 to 169 atoms): 764 to 1,292 s each on 16 vCPUs (AMD EPYC, Intel Xeon).", "single points with a core hole in r²SCAN, then LAK, then HSE06, in VASP, 2 runs (169 atoms): 3,899 to 4,162 s each on 16 vCPUs (AMD EPYC, Intel Xeon).", "LAK ground state, with core levels and field gradients, in VASP (169 atoms): 966 s on 16 vCPUs (AMD EPYC).", "HSE06 ground state, with core levels and field gradients, in VASP (169 atoms): 4,332 s on 16 vCPUs (AMD EPYC)."]}